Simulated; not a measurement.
{"material": "amorphous SiO₂/largely crystalline HfO₂ with an oxide layer of 75% Sr and 25% Ti", "family": "dipole layers between amorphous silica and largely crystalline hafnia", "design": {"dopant": "Ti", "codopant": "Sr", "share": 75}, "added_cations_1e14_per_cm2": {"Sr": 5.44, "Ti": 1.81}, "method": "Learned potentials made this structure. NEP89 quenched the two films, and PET-MAD relaxed them, and then, with every mass set to 25 u, melted the middle of the stack at 5000 K, held it at 3200 K for 4.5 ps, cooled it to 1400 K in 9 ps and then to 100 K, and relaxed it. r²SCAN at 500 eV (PAW, Γ point, dipole correction) then relaxed it for up to 12 steps, towards 0.12 eV/Å. Atoms tagged 0 stayed where the potentials put them, and those tagged 2 moved as one body. The undoped stacks' and crystalline oxides' values were calculated beforehand in the DFT code, with the same PAW files. A threshold shift is the vacuum step of a blank, which is the same stack with a layer of HfO₂, less this stack's.", "check_against_measurements": "This method missed its check: for six elements, differences between mean shifts were 0.32 V off, where 0.25 was allowed and predicting no change gives 0.44. That supports a large change's direction, and not its size. The other quantities are unchecked. Measured with Sr alone, in other stacks: the most negative of five caps of unknown dose (Kirsch et al., Applied Physics Letters, 2008), whose shifts were 0.25 to 0.6 V in size (Sivasubramani et al., VLSI Symposium 2007). Measured with Ti alone, in other stacks: about +0.25 V for 1 nm of its oxide (Maeng et al., Applied Physics Letters 96, 082905, 2010).", "limits": "There is no silicon channel, gate metal or fixed charge, and the layer was put at the interface by hand. The potentials have no explicit long-range electrostatics. PET-MAD's energies favour large dipoles more than r²SCAN's do, so it probably exaggerates differences between layers. The slab's free faces can set its gap. The melt's height is fixed by an assumed volume for each oxide, which the added thickness mostly repeats.", "note": "This is one small glass. Its step scatters from glass to glass by 0.6 to 1.2 V, depending on the layer, so only the mean of many is a prediction. A state's shares are as the DFT code divides it among the atoms, and another division would give other shares.", "zero_of_the_shifts": "The blank only adds HfO₂ to HfO₂, which should shift nothing, yet its vacuum step lies 0.26 ± 0.05 V from that of the stack with no layer, for an unknown cause. So the zero of these shifts is unsure by about that much, and those from the blank were mostly more negative than the measured ones.", "threshold_shift_of_all_cells_V": {"mean": -0.927, "standard_error": 0.08, "cells": 128, "mean_from_the_stack_with_no_layer": -0.662}, "r2SCAN": {"vacuum_step_hafnia_less_silica_eV": -0.302, "slab_gap_eV": 3.747, "highest_filled_state_shares": {"O": 0.95, "Si": 0.0, "Hf": 0.05, "Sr": 0.0, "Ti": 0.0}, "lowest_empty_state_shares": {"O": 0.23, "Si": 0.01, "Hf": 0.06, "Sr": 0.01, "Ti": 0.7}, "threshold_shift_V": -1.049, "largest_force_left_eV_per_angstrom": 0.089, "dopants": {"Sr": {"effective_coordination_number": 5.26, "oxygen_bond_angstrom": 2.512, "share_of_its_oxygens_on_Si": 0.58, "share_of_its_oxygens_on_Hf": 0.58}, "Ti": {"effective_coordination_number": 4.34, "oxygen_bond_angstrom": 1.857, "share_of_its_oxygens_on_Si": 0.11, "share_of_its_oxygens_on_Hf": 0.89}}, "Si_O_Si_bridges": 43, "oxygens_on_one_Si": 10, "O_O_bonds": 0}, "structure_from_the_learned_potentials": {"cell_angstrom": [10.5, 10.5, 29.0], "elements": "O O O O Si O O Si O Si O Si O O O O O Si Si O O Si Si Si O Si O O O Si O O O Si Si O O O Si O Si O O Si O Si O O Si O O O O O Si O O O O O O Si O Si Si O O O Si O O Si O O Hf O O O O O Hf O Hf Hf O O O Hf Hf O Hf Hf O O Hf Hf O O O O O O O O O Hf O O Hf Hf O O O O O O O Hf O O O Hf Hf Hf O Hf Hf O O O Hf O O O Hf O O O Hf O Hf O Hf O O Sr O Ti O O Ti Sr Sr O O O O O Sr Sr O Sr", "tags": "111010101100111010101010011111110101000001110000000000011001110011110001112212122212112122222111111122121221212212112121112111222212211221112122111111111111111111", "positions_angstrom": [[3.45, 5.097, 11.911], [7.724, 8.275, 9.866], [1.008, 3.634, 13.632], [5.884, 2.443, 5.676], [9.963, 2.768, 10.402], [0.564, 1.267, 5.591], [9.173, 4.847, 13.872], [8.22, 1.629, 8.476], [8.867, 6.084, 9.594], [4.212, 5.05, 10.506], [4.979, 0.571, 7.441], [3.121, 4.092, 7.858], [7.909, 8.383, 15.52], [0.618, 9.351, 10.036], [1.08, 9.723, 12.762], [8.508, 2.124, 5.436], [9.58, 8.286, 11.803], [9.2, 8.319, 6.053], [1.446, 8.203, 9.212], [8.0, 7.351, 5.447], [5.569, 1.024, 9.989], [5.835, 0.018, 8.694], [7.962, 8.174, 11.488], [1.862, 1.843, 8.953], [3.276, 1.653, 5.807], [4.397, 7.744, 9.25], [8.528, 2.198, 9.926], [3.217, 4.89, 9.256], [0.896, 6.721, 9.59], [3.597, 5.348, 13.528], [10.446, 4.144, 9.681], [4.95, 6.507, 10.215], [7.012, 6.582, 7.724], [10.335, 5.68, 10.174], [3.934, 6.487, 6.346], [2.972, 8.288, 9.784], [9.583, 1.3, 7.673], [5.411, 6.386, 5.651], [4.66, 1.943, 6.626], [0.157, 7.94, 5.404], [6.974, 6.236, 6.123], [9.425, 0.363, 11.716], [3.149, 1.932, 9.956], [10.313, 4.345, 12.869], [1.915, 0.639, 7.861], [9.534, 1.0, 6.069], [1.792, 3.168, 7.99], [2.84, 7.321, 5.486], [8.152, 7.243, 8.684], [7.395, 0.229, 8.288], [2.162, 9.77, 5.6], [4.149, 7.168, 7.787], [7.429, 4.682, 5.804], [3.195, 5.057, 6.571], [1.643, 8.293, 5.983], [7.119, 1.646, 12.781], [7.338, 6.904, 12.19], [9.048, 9.944, 5.802], [7.467, 2.858, 7.718], [7.315, 9.496, 12.262], [5.138, 3.663, 10.628], [8.122, 0.385, 12.765], [4.41, 3.12, 7.715], [1.981, 0.748, 6.216], [4.565, 2.058, 10.761], [0.642, 1.733, 10.019], [5.385, 9.022, 9.095], [4.345, 1.773, 12.364], [7.337, 3.072, 6.11], [9.196, 7.953, 7.656], [1.437, 8.235, 7.58], [0.037, 9.643, 11.562], [7.749, 1.31, 16.705], [0.424, 8.469, 19.937], [2.234, 0.442, 23.168], [0.482, 6.841, 23.592], [6.01, 10.429, 14.749], [2.238, 9.689, 21.584], [3.502, 6.028, 19.54], [5.735, 9.696, 21.581], [9.233, 0.443, 23.166], [5.735, 7.169, 21.781], [9.14, 9.737, 19.515], [5.734, 0.446, 23.165], [6.411, 3.379, 14.695], [9.628, 3.16, 11.934], [5.734, 1.919, 21.775], [7.08, 2.146, 18.402], [7.486, 8.283, 22.064], [7.485, 4.401, 23.538], [5.734, 5.696, 23.169], [0.486, 3.028, 22.066], [3.986, 4.4, 23.541], [0.544, 3.2, 19.914], [7.479, 7.503, 17.379], [0.65, 2.019, 17.981], [8.744, 6.156, 18.401], [5.349, 0.977, 18.634], [3.681, 4.008, 14.498], [2.23, 3.379, 17.734], [0.484, 4.398, 23.538], [9.235, 7.164, 21.772], [5.616, 3.381, 17.417], [7.488, 6.843, 23.591], [7.515, 8.455, 19.93], [7.485, 3.033, 22.064], [2.234, 7.162, 21.778], [9.34, 3.134, 17.875], [3.983, 8.281, 22.068], [9.34, 4.475, 19.399], [7.485, 9.651, 23.539], [0.483, 9.648, 23.535], [7.643, 3.392, 19.874], [2.235, 1.912, 21.777], [6.762, 9.503, 17.438], [3.958, 8.943, 19.791], [3.982, 6.841, 23.596], [5.339, 4.754, 15.84], [9.236, 1.915, 21.777], [0.343, 6.696, 16.196], [3.782, 3.02, 19.81], [2.366, 4.401, 19.554], [3.984, 3.032, 22.066], [5.375, 1.778, 14.159], [6.705, 6.09, 16.176], [2.07, 9.668, 19.404], [2.234, 5.692, 23.17], [5.734, 4.447, 21.583], [3.984, 1.592, 23.592], [3.986, 9.65, 23.541], [3.944, 2.117, 17.757], [7.483, 1.593, 23.59], [9.232, 9.692, 21.581], [2.51, 0.74, 18.223], [5.9, 9.576, 19.323], [9.235, 4.441, 21.58], [0.484, 1.59, 23.596], [0.682, 5.546, 19.006], [0.202, 7.219, 18.015], [2.167, 8.147, 18.006], [9.234, 5.694, 23.164], [7.647, 0.554, 19.528], [0.485, 8.278, 22.063], [2.237, 4.44, 21.585], [3.856, 5.877, 16.813], [6.084, 7.952, 13.991], [0.063, 5.601, 11.801], [3.832, 7.088, 18.197], [5.594, 7.597, 18.312], [8.703, 0.272, 14.297], [7.489, 10.184, 15.79], [1.671, 4.757, 15.772], [0.306, 7.508, 13.942], [4.045, 1.671, 15.717], [0.578, 1.851, 16.055], [0.219, 0.416, 19.124], [9.287, 8.675, 17.808], [2.437, 6.334, 13.996], [7.101, 4.521, 12.522], [1.841, 1.391, 14.031], [5.144, 5.819, 13.846], [8.942, 2.755, 15.258]]}, "structure_after_r2SCAN": {"cell_angstrom": [10.5, 10.5, 29.0], "elements": "O O O O Si O O Si O Si O Si O O O O O Si Si O O Si Si Si O Si O O O Si O O O Si Si O O O Si O Si O O Si O Si O O Si O O O O O Si O O O O O O Si O Si Si O O O Si O O Si O O Hf O O O O O Hf O Hf Hf O O O Hf Hf O Hf Hf O O Hf Hf O O O O O O O O O Hf O O Hf Hf O O O O O O O Hf O O O Hf Hf Hf O Hf Hf O O O Hf O O O Hf O O O Hf O Hf O Hf O O Sr O Ti O O Ti Sr Sr O O O O O Sr Sr O Sr", "tags": "111010101100111010101010011111110101000001110000000000011001110011110001112212122212112122222111111122121221212212112121112111222212211221112122111111111111111111", "positions_angstrom": [[3.351, 5.034, 11.826], [7.705, 8.279, 9.828], [1.106, 3.632, 13.477], [5.884, 2.443, 5.676], [9.963, 2.774, 10.38], [0.564, 1.267, 5.591], [9.259, 4.822, 13.858], [8.22, 1.629, 8.476], [8.874, 6.082, 9.57], [4.202, 5.045, 10.484], [4.979, 0.571, 7.441], [3.121, 4.092, 7.858], [7.991, 8.264, 15.285], [0.625, 9.367, 9.93], [1.126, 9.773, 12.613], [8.508, 2.124, 5.436], [9.616, 8.294, 11.7], [9.2, 8.319, 6.053], [1.462, 8.188, 9.195], [8.0, 7.351, 5.447], [5.586, 1.036, 9.966], [5.835, 0.018, 8.694], [7.997, 8.152, 11.435], [1.862, 1.843, 8.953], [3.276, 1.653, 5.807], [4.4, 7.738, 9.252], [8.522, 2.224, 9.911], [3.217, 4.91, 9.227], [0.908, 6.706, 9.549], [3.583, 5.319, 13.428], [10.44, 4.139, 9.643], [4.95, 6.503, 10.215], [7.012, 6.582, 7.724], [10.344, 5.676, 10.135], [3.934, 6.487, 6.346], [2.975, 8.27, 9.796], [9.583, 1.3, 7.673], [5.411, 6.386, 5.651], [4.66, 1.943, 6.626], [0.157, 7.94, 5.404], [6.974, 6.236, 6.123], [9.42, 0.348, 11.543], [3.157, 1.929, 9.931], [10.365, 4.35, 12.815], [1.915, 0.639, 7.861], [9.534, 1.0, 6.069], [1.792, 3.168, 7.99], [2.84, 7.321, 5.486], [8.152, 7.243, 8.684], [7.395, 0.229, 8.288], [2.162, 9.77, 5.6], [4.149, 7.168, 7.787], [7.429, 4.682, 5.804], [3.195, 5.057, 6.571], [1.643, 8.293, 5.983], [7.176, 1.612, 12.638], [7.407, 6.87, 12.13], [9.048, 9.944, 5.802], [7.467, 2.858, 7.718], [7.321, 9.471, 12.152], [5.139, 3.665, 10.589], [8.154, 0.34, 12.618], [4.41, 3.12, 7.715], [1.981, 0.748, 6.216], [4.577, 2.068, 10.717], [0.646, 1.74, 10.014], [5.371, 9.028, 9.092], [4.358, 1.734, 12.297], [7.337, 3.072, 6.11], [9.196, 7.953, 7.656], [1.437, 8.235, 7.58], [0.056, 9.659, 11.448], [7.75, 1.225, 16.455], [0.473, 8.347, 19.66], [2.3, 0.303, 22.88], [0.548, 6.702, 23.304], [6.088, 10.303, 14.554], [2.304, 9.55, 21.296], [3.575, 5.938, 19.355], [5.801, 9.557, 21.292], [9.3, 0.304, 22.878], [5.801, 7.03, 21.493], [9.188, 9.64, 19.251], [5.8, 0.307, 22.876], [6.434, 3.306, 14.537], [9.632, 3.168, 11.906], [5.8, 1.78, 21.486], [7.103, 2.02, 18.162], [7.552, 8.144, 21.776], [7.551, 4.262, 23.249], [5.8, 5.556, 22.881], [0.552, 2.89, 21.778], [4.052, 4.261, 23.252], [0.62, 3.086, 19.632], [7.544, 7.386, 17.155], [0.732, 1.892, 17.736], [8.821, 6.052, 18.16], [5.391, 0.834, 18.385], [3.657, 4.004, 14.425], [2.305, 3.25, 17.467], [0.551, 4.26, 23.249], [9.301, 7.025, 21.483], [5.643, 3.276, 17.208], [7.554, 6.704, 23.303], [7.585, 8.321, 19.632], [7.552, 2.894, 21.775], [2.301, 7.022, 21.49], [9.434, 3.032, 17.585], [4.05, 8.142, 21.78], [9.415, 4.342, 19.113], [7.551, 9.512, 23.251], [0.549, 9.509, 23.246], [7.723, 3.273, 19.588], [2.301, 1.773, 21.488], [6.838, 9.387, 17.196], [4.006, 8.805, 19.52], [4.049, 6.702, 23.308], [5.34, 4.66, 15.681], [9.302, 1.776, 21.488], [0.362, 6.696, 15.967], [3.841, 2.899, 19.532], [2.446, 4.304, 19.275], [4.05, 2.893, 21.778], [5.476, 1.66, 14.024], [6.692, 6.028, 15.943], [2.122, 9.55, 19.141], [2.3, 5.553, 22.881], [5.8, 4.308, 21.294], [4.05, 1.453, 23.304], [4.052, 9.511, 23.253], [3.994, 1.991, 17.539], [7.55, 1.454, 23.301], [9.298, 9.553, 21.293], [2.567, 0.614, 17.968], [5.948, 9.449, 19.071], [9.302, 4.302, 21.292], [0.551, 1.451, 23.307], [0.777, 5.38, 18.609], [0.248, 7.134, 17.792], [2.216, 8.049, 17.754], [9.3, 5.556, 22.875], [7.691, 0.441, 19.273], [0.552, 8.139, 21.775], [2.303, 4.302, 21.296], [3.861, 5.777, 16.654], [6.045, 7.86, 13.883], [0.072, 5.61, 11.752], [3.876, 7.007, 18.008], [5.64, 7.511, 18.048], [8.786, 0.193, 14.113], [7.581, 10.056, 15.583], [1.635, 4.74, 15.649], [0.336, 7.555, 13.813], [4.096, 1.545, 15.495], [0.627, 1.697, 15.822], [0.286, 0.29, 18.866], [9.34, 8.592, 17.54], [2.479, 6.365, 13.896], [7.176, 4.501, 12.471], [1.976, 1.393, 13.857], [5.164, 5.719, 13.631], [9.02, 2.634, 15.066]]}, "run_times": ["melt and quench of 2 cells with the learned potential PET-MAD, 64 runs (162 atoms): 2,042 to 5,028 s each on 4 vCPUs (AMD EPYC, Intel Xeon).", "r²SCAN relaxation, 128 runs (162 atoms): 118 to 1,230 s each on 16 vCPUs (AMD EPYC, Intel Xeon).", "HSE06 single point, 4 runs (162 atoms): 370 to 527 s each on 16 vCPUs (AMD EPYC)."]}